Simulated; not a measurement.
{"formula": "GdAuSnTe3", "space_group": "Cmcm", "property": "orbital make-up of the electronic states", "method": {"name": "r²SCAN+rVV10, with Löwdin's projections of the states", "program": "our DFT code", "known_error": "In our tests on 61 crystals, our DFT code and VASP agreed within 0.05 eV on a centre and 1 point on a share nine times in ten, but another choice of orbitals often changes a share by 10 to 60% of itself, and typically moves a centre by 0.1 eV, or by 0.3 for an early metal's d and 0.7 for a metal's p."}, "notes": ["Our DFT code projects the states on free atoms' orbitals, made orthogonal by Löwdin's method, and our own script averages over energy, so counts and shares are approximate.", "A shell's centre is the mean energy of the middle 80% of its filled states, over all its element's atoms, and its marks are the means around their 10% and 90% points. Its count includes its share of the bonds, so a formally empty shell has one too.", "r²SCAN puts Gd's filled 4f states about 3 eV too high, and its empty ones too low.", "Energies are from the valence-band top, and states are counted down to −12 eV, or −17 for Gd 5d, Sn 5s, Sn 5p, Te 5s and Te 5p. A shell may have gaps between its marks, so its centre is a mean and needn't be a level. Weight in a distant band can pull a mark far out, and the centre too.", "The shares of the highest filled and the lowest empty state are means over any states that are degenerate with them. Those within 0.3 eV can differ, since a flatter band nearby can outweigh that state.", "The rest of the states lies in shells that aren't named, such as most elements' outer s, or in no orbital, as between the atoms. Most metals' empty p shells aren't projected on, so their neighbours' counts and shares take in part of that weight.", "The d shell of Gd is wide enough to take in part of the neighbours' states, so its weight in the filled states can be too high.", "The remaining notes are on the crystal's structure and ground state.", "Without spin–orbit coupling, a narrow gap in r²SCAN+rVV10 of a compound of Sb, Te, Hg or Tl can be too wide as well as too narrow.", "r²SCAN+rVV10 can choose the wrong magnetic order, or give one to a crystal that really has none."], "caution": "The crystal's structure or ground state is in some doubt; see the notes after the results.", "structure": {"cell": {"a": 4.265, "b": 14.682, "c": 11.112}, "sites": [["Gd", "4a", 0, 0, 0], ["Au", "4c", 0, 0.4728, 0.25], ["Sn", "4c", 0, 0.7762, 0.25], ["Te", "4c", 0, 0.0963, 0.25], ["Te", "8f", 0, 0.3512, 0.0592]], "relaxed_in": "r²SCAN+rVV10", "starting_structure": "a calculated one from the Open Quantum Materials Database"}, "values": {"filled_shells": {"Gd 5d": {"electrons_per_atom": 2.0, "centre_eV": null, "lower_mark_eV": null, "upper_mark_eV": -1.1}, "Gd 4f": {"electrons_per_atom": 7.1, "centre_eV": -5.72, "lower_mark_eV": -5.8, "upper_mark_eV": -5.6}, "Au 5d": {"electrons_per_atom": 9.7, "centre_eV": -4.52, "lower_mark_eV": -5.3, "upper_mark_eV": -2.4}, "Sn 5s": {"electrons_per_atom": 1.9, "centre_eV": -6.53, "lower_mark_eV": -8.9, "upper_mark_eV": -1.7}, "Sn 5p": {"electrons_per_atom": 1.8, "centre_eV": null, "lower_mark_eV": null, "upper_mark_eV": -1.7}, "Te 5s": {"electrons_per_atom": 1.8, "centre_eV": -11.43, "lower_mark_eV": -12.1, "upper_mark_eV": -7.7}, "Te 5p": {"electrons_per_atom": 4.4, "centre_eV": -2.86, "lower_mark_eV": -5.6, "upper_mark_eV": -0.9}}, "shares_within_0.3_eV_of_the_valence_band_top_percent": {"Te 5p": 67, "Au 5d": 12, "Gd 5d": 7, "Sn 5s": 4, "Sn 5p": 4, "Gd 4f": 2, "Te 5s": 1, "the rest": 3}, "shares_within_0.3_eV_of_the_conduction_band_bottom_percent": {"Sn 5p": 45, "Gd 5d": 19, "Te 5p": 18, "Au 5d": 3, "Sn 5s": 2, "Gd 4f": 1, "the rest": 13}, "shares_of_the_highest_filled_state_percent": {"Te 5p": 79, "Au 5d": 14, "Gd 4f": 4, "Sn 5p": 1, "the rest": 2}, "shares_of_the_lowest_empty_state_percent": {"Sn 5p": 45, "Gd 5d": 19, "Te 5p": 15, "Au 5d": 4, "Sn 5s": 1, "the rest": 15}}, "ground_state": {"method": "r²SCAN+rVV10", "program": "our DFT code", "energy_above_hull_meV_per_atom": 60, "magnetic_order": "antiferromagnetic", "kind_of_order_is_decided_in_this_method": false}, "notes_on_the_results": {"notes": ["Part of Gd 5d lies far down, among the s bands, which pull its lower mark down to −9.8 eV, and can pull its centre too, which comes out at −3.25 eV, so neither is given as a value.", "Part of Sn 5p lies far down, among the s bands, which pull its lower mark down to −10.5 eV, and can pull its centre too, which comes out at −4.09 eV, so neither is given as a value.", "These states are calculated without spin–orbit coupling, which would split Au 5d, Gd 4f, Sn 5p and Te 5p, and could mix or swap the make-up of the band edges.", "The remaining notes are on the crystal's structure and ground state.", "The magnetic order is undecided, since the lowest states are too close to rank with confidence."]}, "run_times": {"this_property": ["Our DFT code, r²SCAN+rVV10 single point with density of states (24 atoms, 96 k-points, 260-point k-mesh for the density of states, spin-polarised): 4.1 min on 16 vCPUs (Intel Xeon)."]}}